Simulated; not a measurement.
{"formula": "SrSe", "space_group": "Fm-3m", "property": "a first look at the phonon spectrum and its stability", "method": {"name": "harmonic phonons in a learned potential, starting from the crystal as relaxed in r²SCAN+rVV10", "program": "the learned potential PET-OMAD", "settings": {"potential": "PET-OMAD"}, "run_in": "PET-OMAD", "by_quantity": ["standard entropy: PET-OMAD, harmonic, on a structure that the potential relaxed and DFT didn't, at 298 K", "heat capacity: PET-OMAD, harmonic, at constant volume, on a structure that the potential relaxed and DFT didn't, at 298 K", "highest phonon at Γ without LO–TO splitting: PET-OMAD, harmonic, on a structure that the potential relaxed and DFT didn't"], "in_general": "The potential, and not DFT, relaxes the crystal. Force constants come from moving each atom in a supercell. A potential has no electric fields or spins, so the LO–TO splitting is missing. In PET-MAD, 14 of 217 non-magnetic crystals known at room temperature have imaginary modes, and nine in ten of the stable ones' entropies lie within 8% of measured ones (CRC Handbook; Robie and Hemingway, 1995). The potential gives the forces, and no DFT is run. Our own scripts relax the crystal, and find the force constants and frequencies at the calculated wavevectors. phonopy interpolates, and the scripts sum over its modes."}, "notes": ["Dispersion: every mode's frequency in cm⁻¹ along three lines from Γ, in the reciprocal axes of the conventional cell, up to the wave that doubles the primitive cell. A point with * is interpolated."], "values": {"has_no_imaginary_phonon_by_a_learned_potential": true, "lowest_optical_phonon_at_Γ_(negative_if_imaginary)_by_a_learned_potential_in_cm⁻¹": 135, "highest_phonon_at_Γ_without_the_LO_shift_by_a_learned_potential_in_cm⁻¹": 135, "lowest_phonon_among_the_waves_that_double_the_cell_(negative_if_imaginary)_by_a_learned_potential_in_cm⁻¹": 64, "most_imaginary_phonon_(negative_or_0_if_there_is_none)_by_a_learned_potential_in_cm⁻¹": 0, "top_of_the_phonon_spectrum_by_a_learned_potential_in_cm⁻¹": 195, "mean_phonon_frequency_by_a_learned_potential_in_cm⁻¹": 114, "ratio_of_the_lowest_phonon_gap's_upper_edge_to_its_lower_(1_if_there_is_no_gap)_by_a_learned_potential": 1, "zero-point_energy_by_a_learned_potential_in_meV_per_atom": 21.3, "vibrational_entropy_at_298_K_by_a_learned_potential_in_J/(K·mol_of_atoms)": 41.4, "harmonic_heat_capacity_at_298_K_by_a_learned_potential_in_J/(K·mol_of_atoms)": 24.3}, "structure": {"cell": {"a": 6.242}, "sites": [["Sr", "4a", 0, 0, 0], ["Se", "4b", 0.5, 0.5, 0.5]], "relaxed_in": "r²SCAN+rVV10", "starting_structure": "a measured one from the Crystallography Open Database"}, "notes_on_the_results": {"notes": ["Harmonic phonons in the learned potential PET-OMAD, which learned PBEsol, from moving each atom in a supercell at least 21 Å across. The potential itself relaxed the crystal, to 29.74 Å³ per atom, and every value here is for that structure, which DFT didn't relax. The potential has no electric fields, so a polar insulator's LO–TO splitting is missing, and the top of its spectrum may be too low.", "Stability: no mode is imaginary at the wavevectors that were calculated, and the interpolation finds none between them, though it can miss a weak instability to a uniform strain.", "At Γ the optical modes are at 135 (×3) cm⁻¹. The whole spectrum's top is 195 cm⁻¹.", "On the zone's boundary, where a wave doubles the cell, the lowest mode at each point is 64 cm⁻¹ at X and 100 cm⁻¹ at L. The softest has 54% of its kinetic energy on Sr and 46% on Se, and moves the atoms mostly across the wavevector.", "The spectrum has no gap wider than 6 cm⁻¹.", "The mean frequency is 114 cm⁻¹. By element it is 112 for Sr and 117 for Se. At 298 K the root-mean-square displacement along one axis is 0.101 Å for Sr and 0.100 Å for Se.", "The zero-point energy is 21.3 meV per atom, and the vibrational free energy, with it, is −49 meV per atom at 298 K, −208 at 600 K and −479 at 1000 K. At 298 K the entropy is 41.4 and the heat capacity at constant volume 24.3 J/(K·mol of atoms), which is 97% of 3R. These leave out anharmonicity, thermal expansion and any part of the electrons or spins.", "Along (ζ, 0, 0), ζ = 0: 0 (×3), 135 (×3); ζ = 1/4*: 31 (×2), 58, 138 (×2), 170; ζ = 1/2: 47 (×2), 107, 138 (×2), 160; ζ = 3/4*: 59 (×2), 120, 137, 139 (×2); ζ = 1: 64 (×2), 100, 140 (×2), 145.", "Along (ζ, ζ, 0), ζ = 0: as above; ζ = 1/4: 38, 56, 72, 130, 137, 191; ζ = 1/2: 70, 98, 114, 125, 141, 156; ζ = 3/4: 81, 92, 102, 130, 144, 145; ζ = 1: 64 (×2), 100, 140 (×2), 145.", "Along (ζ, ζ, ζ), ζ = 0: as above; ζ = 1/8*: 34 (×2), 43, 135 (×2), 172; ζ = 1/4*: 62 (×2), 81, 132 (×2), 195; ζ = 3/8*: 86 (×2), 122 (×2), 123, 175; ζ = 1/2: 100 (×2), 113 (×2), 143, 163."]}, "run_times": {"this_calculation": ["The learned potential PET-OMAD, relaxation, and finite-displacement phonons in a supercell (256 atoms, 12 displacements): 14 s on 4 vCPUs (AMD EPYC).", "phonopy, phonon spectrum and thermal properties from given force constants (2 atoms): 1 s on 4 vCPUs (Intel Xeon).", "phonopy, phonon dispersion from given force constants (2 atoms): 1 s on 4 vCPUs (Intel Xeon).", "Together these used 64 vCPU-seconds."]}}